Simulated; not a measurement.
{"formula": "C11H8Cl3HgN3O", "space_group": "P-1", "property": "electric field gradients and quadrupole couplings", "method": {"name": "r²SCAN+rVV10", "program": "dft", "known_error": "These runs use's own PAW data, which differ from the ground state's."}, "notes": ["The gradients are for atoms at rest. Vzz is the tensor's principal value of largest size. A coupling is the size of eQVzz/h, for the isotope's tabulated quadrupole moment Q (Stone, IAEA, INDC(NDS)-0833, 2021). A site's number counts its element's sites in the structure's order.", "Spin–orbit coupling is left out, which can move the gradients at and beside Hg. In our tests it moved some heavy elements' by next to nothing, and Bi's in Bi₂Se₃ by over half.", "We haven't compared a gradient at Hg with measurement, so the known error doesn't cover it.", "Our tests had no ²H, and no ¹⁴N in a molecule. Where water or a CH₃, NH₃ or NH₄ group turns, a measured coupling is an average, and can be far smaller.", "The remaining notes are on the crystal's structure and ground state.", "The gap in r²SCAN+rVV10 is typically 20 to 30% too narrow, by our tests."], "values": {"sites": {"Hg": {"Vzz_1e21_V_per_m2": -34.6, "asymmetry": 0.36, "Vzz_axis": "towards a neighbouring Cl", "isotope": "201Hg", "quadrupole_coupling_size_MHz": 324, "highest_NQR_line_MHz": 165}, "C1": {"Vzz_1e21_V_per_m2": 3.55, "asymmetry": 0.56}, "C2": {"Vzz_1e21_V_per_m2": 2.94, "asymmetry": 0.41}, "C3": {"Vzz_1e21_V_per_m2": -3.73, "asymmetry": 0.61}, "C4": {"Vzz_1e21_V_per_m2": 3.18, "asymmetry": 0.67}, "C5": {"Vzz_1e21_V_per_m2": 3.29, "asymmetry": 0.09}, "C6": {"Vzz_1e21_V_per_m2": 2.65, "asymmetry": 0.27}, "C7": {"Vzz_1e21_V_per_m2": 1.93, "asymmetry": 0.12}, "C8": {"Vzz_1e21_V_per_m2": -3.13, "asymmetry": 0.11}, "C9": {"Vzz_1e21_V_per_m2": 3.57, "asymmetry": 0.67}, "C10": {"Vzz_1e21_V_per_m2": 3.11, "asymmetry": 0.4}, "C11": {"Vzz_1e21_V_per_m2": 3.03, "asymmetry": 0.53}, "O": {"Vzz_1e21_V_per_m2": -15.3, "asymmetry": 0.11, "isotope": "17O", "quadrupole_coupling_size_MHz": 9.46, "highest_NQR_line_MHz": 2.83}, "N1": {"Vzz_1e21_V_per_m2": -8.4, "asymmetry": 0.49, "isotope": "14N", "quadrupole_coupling_size_MHz": 4.15, "highest_NQR_line_MHz": 3.63}, "N2": {"Vzz_1e21_V_per_m2": -10.6, "asymmetry": 0.49, "isotope": "14N", "quadrupole_coupling_size_MHz": 5.23, "highest_NQR_line_MHz": 4.57}, "N3": {"Vzz_1e21_V_per_m2": -6.08, "asymmetry": 0.37, "isotope": "14N", "quadrupole_coupling_size_MHz": 3.0, "highest_NQR_line_MHz": 2.53}, "H1": {"Vzz_1e21_V_per_m2": 2.76, "asymmetry": 0.05, "isotope": "2H", "quadrupole_coupling_size_MHz": 0.19, "highest_NQR_line_MHz": 0.145}, "H2": {"Vzz_1e21_V_per_m2": 2.61, "asymmetry": 0.08, "isotope": "2H", "quadrupole_coupling_size_MHz": 0.18, "highest_NQR_line_MHz": 0.139}, "H3": {"Vzz_1e21_V_per_m2": 2.63, "asymmetry": 0.07, "isotope": "2H", "quadrupole_coupling_size_MHz": 0.182, "highest_NQR_line_MHz": 0.14}, "H4": {"Vzz_1e21_V_per_m2": 2.8, "asymmetry": 0.04, "isotope": "2H", "quadrupole_coupling_size_MHz": 0.194, "highest_NQR_line_MHz": 0.147}, "H5": {"Vzz_1e21_V_per_m2": 2.76, "asymmetry": 0.07, "isotope": "2H", "quadrupole_coupling_size_MHz": 0.191, "highest_NQR_line_MHz": 0.147}, "H6": {"Vzz_1e21_V_per_m2": 2.64, "asymmetry": 0.05, "isotope": "2H", "quadrupole_coupling_size_MHz": 0.182, "highest_NQR_line_MHz": 0.139}, "H7": {"Vzz_1e21_V_per_m2": 2.76, "asymmetry": 0.11, "isotope": "2H", "quadrupole_coupling_size_MHz": 0.191, "highest_NQR_line_MHz": 0.148}, "H8": {"Vzz_1e21_V_per_m2": 3.2, "asymmetry": 0.2, "isotope": "2H", "quadrupole_coupling_size_MHz": 0.221, "highest_NQR_line_MHz": 0.177}, "Cl1": {"Vzz_1e21_V_per_m2": 34.5, "asymmetry": 0.08, "isotope": "35Cl", "quadrupole_coupling_size_MHz": 68.1, "highest_NQR_line_MHz": 34.1}, "Cl2": {"Vzz_1e21_V_per_m2": 14.2, "asymmetry": 0.07, "isotope": "35Cl", "quadrupole_coupling_size_MHz": 28.1, "highest_NQR_line_MHz": 14.0}, "Cl3": {"Vzz_1e21_V_per_m2": 15.9, "asymmetry": 0.4, "isotope": "35Cl", "quadrupole_coupling_size_MHz": 31.4, "highest_NQR_line_MHz": 16.1}}}, "structure": {"cell": {"a": 3.817, "b": 11.819, "c": 15.455, "alpha": 109.32, "beta": 94.82, "gamma": 100.47}, "sites": [["Hg", "2i", 0.105, 0.336, 0.4835], ["C", "2i", 0.0063, 0.0894, 0.6678], ["C", "2i", 0.0581, 0.7933, 0.9355], ["C", "2i", 0.0623, 0.5446, 0.8692], ["C", "2i", 0.073, 0.0319, 0.3928], ["C", "2i", 0.1104, 0.2822, 0.1534], ["C", "2i", 0.1098, 0.4067, 0.1882], ["C", "2i", 0.2276, 0.6162, 0.9586], ["C", "2i", 0.2289, 0.7416, 0.9916], ["C", "2i", 0.2294, 0.9126, 0.7155], ["C", "2i", 0.3136, 0.0351, 0.7752], ["C", "2i", 0.4522, 0.9289, 0.1326], ["O", "2i", 0.3107, 1.0038, 0.1124], ["N", "2i", 0.0368, 0.8805, 0.6318], ["N", "2i", 0.1984, 0.1222, 0.7516], ["N", "2i", 0.4158, 0.8089, 0.0809], ["H", "2i", 0.0562, 0.8899, 0.9605], ["H", "2i", 0.0864, 0.8391, 0.351], ["H", "2i", 0.2302, 0.0609, 0.4614], ["H", "2i", 0.2497, 0.2425, 0.1961], ["H", "2i", 0.2405, 0.465, 0.2577], ["H", "2i", 0.3175, 0.8414, 0.7356], ["H", "2i", 0.3623, 0.5768, 1.0024], ["H", "2i", 0.4578, 0.2382, 0.8868], ["Cl", "2i", 0.0827, 0.3903, 0.8275], ["Cl", "2i", 0.3002, 0.6002, 0.6118], ["Cl", "2i", 0.4661, 0.707, 0.4142]], "relaxed_in": "r²SCAN+rVV10", "starting_structure": "a measured one from the Crystallography Open Database"}, "ground_state": {"method": "r²SCAN+rVV10", "program": "dft", "energy_above_hull_meV_per_atom": 275, "magnetic_order": "none"}, "notes_on_the_results": {"notes": ["The remaining notes are on the crystal's structure and ground state.", "Its volume ends 7% smaller than in the measured structure from which it began. The calculation leaves out thermal and zero-point expansion."]}, "run_times": {"this_property": ["r²SCAN+rVV10 single point with electric field gradients (54 atoms, 60 k-points): 2.4 min on 4 vCPUs (Intel Xeon)."]}}